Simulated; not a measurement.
{"formula": "Ge", "space_group": "P4_2/mnm", "property": "orbital make-up of the electronic states", "method": {"name": "r²SCAN, with Löwdin's projections of the states", "program": "our DFT code", "known_error": "In our tests on 61 crystals, our DFT code and VASP agreed within 0.05 eV on a centre and 1 point on a share nine times in ten, but another choice of orbitals often changes a share by 10 to 60% of itself, and typically moves a centre by 0.1 eV, or by 0.3 for an early metal's d and 0.7 for a metal's p."}, "notes": ["Our DFT code projects the states on free atoms' orbitals, made orthogonal by Löwdin's method, and our own script averages over energy, so counts and shares are approximate.", "A shell's centre is the mean energy of the middle 80% of its filled states, over all its element's atoms, and its marks are the means around their 10% and 90% points. Its count includes its share of the bonds, so a formally empty shell has one too.", "Energies are from the valence-band top, and states are counted down to −17 eV. A shell may have gaps between its marks, so its centre is a mean and needn't be a level. Weight in a distant band can pull a mark far out, and the centre too.", "The shares of the highest filled and the lowest empty state are means over any states that are degenerate with them. Those within 0.3 eV can differ, since a flatter band nearby can outweigh that state.", "The rest of the states lies in shells that aren't named, such as most elements' outer s, or in no orbital, as between the atoms.", "The remaining notes are on the crystal's structure and ground state.", "The gap in r²SCAN is typically 20 to 30% too narrow, by our tests."], "caution": "The crystal's structure or ground state is in some doubt; see the notes after the results.", "structure": {"cell": {"a": 5.581, "c": 10.009}, "sites": [["Ge", "4d", 0, 0.5, 0.25], ["Ge", "8j", 0.1562, 0.1562, 0.1237]], "relaxed_in": "r²SCAN", "starting_structure": "a calculated one from the Open Quantum Materials Database"}, "values": {"filled_shells": {"Ge 4s": {"electrons_per_atom": 1.3, "centre_eV": -8.36, "lower_mark_eV": -11.3, "upper_mark_eV": -4.0}, "Ge 4p": {"electrons_per_atom": 2.7, "centre_eV": -2.85, "lower_mark_eV": -8.4, "upper_mark_eV": -0.5}}, "shares_within_0.3_eV_of_the_valence_band_top_percent": {"Ge 4p": 97, "Ge 4s": 2, "the rest": 1}, "shares_within_0.3_eV_of_the_conduction_band_bottom_percent": {"Ge 4p": 52, "Ge 4s": 43, "the rest": 5}, "shares_of_the_highest_filled_state_percent": {"Ge 4p": 98, "Ge 4s": 1, "the rest": 1}, "shares_of_the_lowest_empty_state_percent": {"Ge 4s": 66, "Ge 4p": 31, "the rest": 3}}, "ground_state": {"method": "r²SCAN", "program": "our DFT code", "energy_above_hull_meV_per_atom": 112, "magnetic_order": "none"}, "notes_on_the_results": {"notes": ["The remaining notes are on the crystal's structure and ground state.", "Another structure of this formula, a measured one (COD 9011999) in space group Fd-3m, lies 111 meV per atom below the crystal."]}, "run_times": {"this_property": ["Our DFT code, r²SCAN single point with density of states (12 atoms, 75 k-points, 600-point k-mesh for the density of states): 26 s on 16 vCPUs (Intel Xeon)."]}}